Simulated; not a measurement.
{"formula": "GeSbTe", "space_group": "Pnna", "property": "spin–orbit splittings at the band edges", "method": {"name": "r²SCAN with spin–orbit coupling", "program": "dft", "known_error": "In our tests on 11 semiconductors with no atom heavier than tellurium, r²SCAN's split-off energies were typically 5% under the measured ones (in Carrier and Wei, arXiv:cond-mat/0403409), while its gaps are usually too narrow, and its spin splittings have had only one test against measurement (Sakano et al., arXiv:1205.3005)."}, "notes": ["The bands, and so the gap, were made self-consistent with spin–orbit coupling, with no atom moved.", "The crystal has an inversion, which with time reversal keeps every level twofold, so no band's spins are split.", "Coordinates of k are in the reciprocal axes of the conventional cell.", "The remaining notes are on the crystal's structure and ground state.", "Without spin–orbit coupling, a narrow gap in r²SCAN+rVV10 of a compound of Sb, Te, Hg or Tl can be too wide as well as too narrow."], "structure": {"cell": {"a": 5.562, "b": 11.08, "c": 12.623}, "sites": [["Ge", "4c", 0.25, 0, 0.2396], ["Ge", "4d", 0.708, 0.25, 0.25], ["Sb", "8e", 0.0694, 0.5924, 0.8757], ["Te", "8e", 0.0684, 0.653, 0.3924]], "relaxed_in": "r²SCAN+rVV10", "starting_structure": "a guess, made by putting other elements into a known structure and scaling its cell"}, "values": {"r²SCAN_gap_without_the_coupling_eV": 0.83, "r²SCAN_gap_with_the_coupling_eV": 0.75, "valence_top_at": "near k = (0.38, 0, 0.5)", "conduction_bottom_at": "Γ", "valence_spin_splitting_meV": 0, "valence_spin_splitting_coefficient_α_eV_Å": 0, "conduction_spin_splitting_meV": 0, "conduction_spin_splitting_coefficient_α_eV_Å": 0}, "ground_state": {"method": "r²SCAN+rVV10", "program": "dft", "energy_above_hull_meV_per_atom": 63, "magnetic_order": "none"}, "notes_on_the_results": {"notes": ["Without the coupling, neither edge is a threefold level that lies clear of the other bands, so no split-off energy is given."]}, "run_times": {"this_property": ["r²SCAN single point (24 atoms, 12 k-points): 42 s on 4 vCPUs (AMD EPYC).", "r²SCAN single point (24 atoms, 60 k-points): 17 s on 16 vCPUs (AMD EPYC).", "r²SCAN single point with band energies, 6 runs (24 atoms, 36 k-points): from 17 s (bands at 10 k-points) to 45 s (bands at 37 k-points) on 16 vCPUs (AMD EPYC), summing to 2.6 min.", "r²SCAN+SOC single point with band energies (24 atoms, 24 k-points, with a search for the band edges over many further k-points): 63 s on 16 vCPUs (AMD EPYC).", "Together these used 67 vCPU-minutes."]}}